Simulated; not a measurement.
{"material": "amorphous Ge₃₆P₁₁Se₅₃", "nominal_atomic_percent": {"Ge": 36.0, "P": 11.0, "Se": 53.0}, "how_its_cells_were_made": "A learned potential (a NEP) cooled 6 melts of about 100 atoms (starting temperature 1200 K) at 0.7 K/ps, under 0.3 GPa, and another, PET-MAD, annealed them. VASP, in r²SCAN+rVV10 without spin, then relaxed each glass's atoms and volume at 0 K. The melts were cooled under a load, which was chosen to bring six trial glasses near their measured densities. So fast a quench leaves more disorder than a real glass has, and the composition may really crystallise or unmix.", "cell": "Number 5 of 6. One cell's values scatter about the glass's.", "atoms_in_the_cell": {"Ge": 35, "P": 10, "Se": 52}, "structure": {"method": "A learned potential's quench, last relaxed in r²SCAN+rVV10 by our DFT code.", "cubic_cell_side_angstrom": 13.956, "positions_angstrom": {"Ge": [[4.51, 1.43, 6.71], [13.66, 0.16, 3.37], [5.05, 9.89, 4.74], [9.92, 2.32, 7.53], [1.09, 6.85, 5.87], [11.23, 0.01, 9.55], [10.95, 12.09, 12.09], [0.54, 6.9, 12.12], [10.72, 11.26, 2.9], [13.7, 3.3, 12.42], [4.37, 12.63, 2.79], [4.58, 0.5, 13.74], [13.01, 11.28, 1.63], [10.45, 4.72, 11.79], [2.9, 10.88, 13.36], [7.34, 12.36, 12.8], [6.44, 3.52, 8.55], [11.74, 8.41, 7.11], [2.52, 8.37, 9.66], [4.33, 7.09, 6.16], [12.33, 5.84, 3.98], [8.18, 8.7, 6.29], [9.28, 8.55, 13.05], [7.4, 7.04, 0.03], [11.15, 13.14, 6.16], [13.65, 1.3, 6.86], [2.6, 4.61, 10.23], [8.74, 9.73, 9.86], [5.09, 9.87, 13.88], [5.37, 4.7, 6.54], [7.69, 11.36, 2.6], [9.98, 5.73, 6.76], [0.17, 10.48, 11.7], [2.52, 13.49, 4.34], [12.73, 5.52, 0.97]], "P": [[6.47, 3.73, 4.6], [5.05, 4.06, 13.56], [6.1, 3.31, 1.36], [8.11, 4.74, 13.06], [7.75, 10.23, 11.91], [3.44, 2.57, 13.62], [6.22, 11.76, 0.83], [6.62, 3.41, 12.08], [8.29, 3.93, 1.18], [3.06, 2.5, 11.47]], "Se": [[12.08, 2.44, 8.52], [7.16, 10.04, 8.17], [6.31, 7.87, 4.65], [11.45, 2.74, 12.93], [0.07, 8.42, 10.08], [4.81, 4.13, 3.0], [6.25, 1.53, 5.04], [5.33, 7.86, 1.12], [0.0, 4.83, 10.6], [9.24, 7.58, 10.73], [11.93, 1.08, 4.84], [7.89, 6.51, 7.49], [8.73, 3.4, 9.24], [4.02, 9.44, 6.84], [5.85, 4.88, 10.48], [1.5, 1.65, 3.63], [9.15, 0.11, 7.05], [9.26, 13.71, 12.59], [5.64, 1.3, 8.79], [2.79, 13.03, 0.73], [9.21, 13.14, 2.51], [3.48, 10.32, 3.04], [0.78, 4.38, 0.34], [3.3, 3.44, 6.56], [9.04, 9.46, 2.52], [13.4, 7.3, 2.43], [1.08, 1.45, 11.71], [5.51, 13.49, 11.77], [9.78, 3.66, 5.6], [6.41, 1.08, 1.31], [10.57, 7.23, 4.94], [2.34, 6.42, 7.85], [11.55, 4.14, 2.52], [3.06, 6.7, 11.59], [2.51, 11.37, 11.12], [12.68, 13.75, 1.29], [5.72, 9.41, 11.58], [12.87, 12.96, 7.8], [11.48, 6.52, 13.19], [10.64, 11.04, 5.37], [2.87, 6.78, 4.28], [0.47, 12.15, 4.42], [11.47, 10.48, 13.68], [13.87, 8.84, 5.87], [1.13, 9.46, 13.91], [13.84, 4.83, 5.47], [8.27, 5.99, 2.09], [12.74, 13.45, 11.47], [3.12, 13.5, 6.71], [6.64, 11.66, 4.78], [10.77, 11.01, 9.91], [11.74, 6.13, 8.22]]}}, "density": {"method": "The volume that VASP's r²SCAN+rVV10 gave after the learned potential's quench.", "known_error": "It was about 4% under the measured density in 32 chalcogenide glasses and films.", "g_per_cm3": 4.25}, "thermal_conductivity": {"method": "Calculated by the harmonic theory of Allen and Feldman, in r²SCAN+rVV10 without spin, by our plane-wave PAW DFT code. That relaxed the cell's atoms again at its volume, to 0.003 eV/Å, and found its force constants by perturbation theory, at 300 eV and Γ. They were interpolated to 4×4×4 wavevectors, with the long-ranged forces of the Born charges. A mode's diffusivity sums its couplings to the others by the heat flux, and we gave that sum's delta function a Gaussian's standard deviation of 0.47 meV, which is four spacings of the lower half of the modes. The modes have Bose–Einstein statistics, and the structure is frozen at every temperature. Anharmonicity, the long free paths of sound waves, any electrons' heat and a film's interfaces are left out.", "known_error": "It usually reads low, and it failed its check on changes. For about 35 chalcogenide glasses and films at room temperature, it gave a median of about 0.75 of the measured value, and 0.6 to 1.15 for eight in ten. Most bulk selenides read about 0.7, as did Ge₂Sb₂Te₅, the best-measured film, while one laboratory's films and two Te-rich glasses mostly read high. It followed the changes among bulk Ge–Ga–Se glasses, but among like tellurides it did worse than assuming none. Other temperatures are unchecked, and many such glasses soften or crystallise below 600 K.", "at_300_k_w_per_m_k": 0.172, "along_x_y_and_z_at_300_k_w_per_m_k": [0.178, 0.149, 0.191], "by_temperature_w_per_m_k": {"100 K": 0.151, "150 K": 0.163, "200 K": 0.168, "250 K": 0.171, "300 K": 0.172, "400 K": 0.174, "500 K": 0.175, "600 K": 0.175}}, "dielectric_response": {"method": "Perturbation theory in r²SCAN+rVV10 by our DFT code, on one shifted k-point, with the ions' part from the harmonic modes at Γ. One soft mode can dominate that part in a cell.", "known_error": "These weren't checked against measurements, and defect levels in a quenched cell's gap can inflate them. In 99 chalcogenide cells the electronic constant was a median 6% above that of a method in VASP, and the static one 9%. In this cell, the program warned that the k-points may be too few for this response.", "electronic_dielectric_constant": 8.42, "static_dielectric_constant": 13.1, "mean_born_charges_e": {"Ge": 2.26, "P": 0.03, "Se": -1.53}}, "run_times": ["r²SCAN+rVV10 relaxation, perturbation theory with a field and Allen–Feldman sums in our DFT code (97 atoms): 830 s on 16 vCPUs (AMD EPYC)."]}